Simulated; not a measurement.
{"formula": "Cr2As", "space_group": "P4/nmm", "property": "surface energy and work function", "of": {"face": "(1 1 0)", "termination": "half a plane of Cr, with CrAs at 1.34 Å beneath it as cut"}, "method": {"name": "r²SCAN on a slab", "program": "dft", "known_error": "In our r²SCAN tests on four faces of Fe and Ni, work functions were 0.25 to 1.0 eV too low, and Fe's mean surface energy matched measurement; other magnets' are untested."}, "notes": ["The slab was started in the crystal's magnetic order, and no other was tried at the face.", "The surface stress is rough: in our test on one face of a metal, it went from 0.8 to 1.9 N/m with the mesh and the thickness.", "The moments are sizes, for each element's outermost atoms, however deep those lie. Each is within a sphere whose radius is about 0.4 of its atom's shortest bond, so a change in that bond at the face changes the value by that alone.", "The cut leaves half of one plane on each side, and a face that ends in a whole plane can have very different values.", "The cut breaks 23.0 Cr–As (2.60 to 2.71 Å) and 20.1 Cr–Cr (2.68 to 2.95 Å) bonds per nm², for the two new faces together.", "The slab is bare and stoichiometric. A learned potential (PET-OMat) chose its cut and starting positions, from which r²SCAN relaxed it. A reconstruction may have been missed, and no other thickness was tried.", "The remaining notes are on the crystal's structure and ground state.", "r²SCAN puts the magnetic metals Cr, Fe and Co too low in energy beside many of their compounds, so one that has been made can seem unstable, most of all where that element is among its competing phases.", "A non-collinear magnetic order, of which none was calculated, may be lower.", "r²SCAN can give a metal moments that are too large, or that the real one lacks, and can choose the wrong order.", "r²SCAN's large moments on Cr made several metals' volumes over 5% too large in our tests."], "caution": "The crystal's structure or ground state is in some doubt; see the notes after the results.", "values": {"surface_energy_J_per_m2": 1.11, "work_function_eV": 3.73, "tensile_surface_stress_averaged_over_directions_N_per_m": 0.7, "outer_atoms_move_out_from_slab_middle_A": {"Cr": -0.25}, "moment_within_spheres_of_topmost_atoms_μB": {"Cr": 3.51}, "their_moment_within_spheres_in_the_crystal_μB": {"Cr": 3.09}}, "structure": {"origin_choice": 2, "cell": {"a": 3.795, "c": 6.491}, "sites": [["Cr", "2a", 0.75, 0.25, 0], ["Cr", "2c", 0.25, 0.25, 0.3376], ["As", "2c", 0.25, 0.25, 0.7251]], "relaxed_in": "r²SCAN", "starting_structure": "a measured one from the Crystallography Open Database", "slab": {"atoms": 48, "thickness_A": 10.7, "surface_cell": {"a": 6.49, "b": 10.73, "gamma": 90.0}}}, "ground_state": {"method": "r²SCAN", "program": "dft", "energy_above_hull_meV_per_atom": 74, "magnetic_order": "antiferromagnetic"}, "notes_on_the_results": {"notes": ["Another cut of this face gives 1.1 J/m², as the mean of its two sides.", "The remaining notes are on the crystal's structure and ground state.", "Its volume ends 14% larger than in the measured structure from which it began, which is beyond the usual error.", "In its magnetic order, a distortion strains the crystal by up to 1.8% and shifts atoms by up to 0.03 Å, which is averaged out in the structure that is given."]}, "run_times": {"this_property": ["The learned potential PET-OMat, first guess at the structure, which DFT may not use (6 atoms): 9 s on 4 vCPUs (AMD EPYC).", "The learned potential PET-OMat, screening and relaxations of candidate slabs, 3 runs (at most 96 atoms): from 37 s (1 face) to 3.1 min (12 faces) on 16 vCPUs (AMD EPYC), summing to 4.9 min.", "r²SCAN relaxation in a fixed cell, 4 runs (spin-polarised, cell with vacuum): from 30 s (12 atoms, 100 k-points, 6 steps) to 4.4 min (48 atoms, 24 k-points, 7 steps) on 16 vCPUs (AMD EPYC), summing to 8.6 min.", "r²SCAN single point, 8 runs (spin-polarised): from 22 s (6 atoms, 2,295 k-points) to 4.5 min (48 atoms, 54 k-points, cell with vacuum) on 16 vCPUs (AMD EPYC), summing to 11 min.", "Together these used 6.5 vCPU-hours.", "These runs were for 4 cuts of its faces together."]}}